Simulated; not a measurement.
{"series": "AlN with 8 Mg on cation sites and 8 Hf on cation sites, in a cell of 48 formula units, as a film", "what_changes": "the strain", "about": "These values are gathered from the members' own records, and the series may have further members that aren't given here. A pair of members is compared in the methods that have both. The methods disagree on it if two put it in opposite orders, each by more than any stated margin, and it's otherwise too close to tell if one is within that margin. Signs are counted likewise. A percentage is null where the mean size is within the margin. Agreement between methods doesn't show that they're right.", "quantities": [{"quantity": "the wurtzite phase's gap, in eV", "methods_and_checks": ["DFT, from structures that the learned potential PET-MAD proposed. Each semilocal functional has its own relaxations, and any other method is a single point on those of r²SCAN+rVV10. A film is a bulk cell, strained from its own composition's stress-free wurtzite phase. The gap counts a defect's level. The nearest checks against measurements follow. The HSE06 gap, against AlScN, AlBN, AlYN and ZnMgO films: 12% off on 13 values (mark 10%); the changes are 39% off; 7 of 8 go the right way. This missed our marks."], "members": [{"member": "-3%", "r²SCAN+rVV10": 2.53, "r²SCAN": 2.55, "PBEsol": 2.12, "LDA": 2.11, "HSE06": 3.29}, {"member": "-2%", "r²SCAN+rVV10": 2.62, "r²SCAN": 2.64, "PBEsol": 2.2, "LDA": 2.19, "HSE06": 3.37}, {"member": "-1%", "r²SCAN+rVV10": 2.69, "r²SCAN": 2.71, "PBEsol": 2.27, "LDA": 2.26, "HSE06": 3.45}, {"member": "0%", "r²SCAN+rVV10": 2.66, "r²SCAN": 2.68, "PBEsol": 2.26, "LDA": 2.22, "HSE06": 3.47}, {"member": "1%", "r²SCAN+rVV10": 2.58, "r²SCAN": 2.61, "PBEsol": 2.18, "LDA": 2.12, "HSE06": 3.39}, {"member": "2%", "r²SCAN+rVV10": 2.49, "r²SCAN": 2.52, "PBEsol": 2.07, "LDA": 2.0, "HSE06": 3.3}, {"member": "3%", "r²SCAN+rVV10": 2.38, "r²SCAN": 2.42, "PBEsol": 1.94, "LDA": 1.85, "HSE06": 3.18}], "agreement": {"margin": 0.03, "all methods": {"on_each_member's_sign": {"agree": 7, "disagree": 0}, "on_each_pair's_order": {"agree": 16, "disagree": 0, "too_close_to_tell": 5}}, "r²SCAN against r²SCAN+rVV10": {"on_each_member's_sign": {"agree": 7, "disagree": 0}, "on_each_pair's_order": {"agree": 18, "disagree": 0, "too_close_to_tell": 3}, "mean_difference": 0.0257, "mean_absolute_difference_as_percent_of_the_mean_size": 1.0, "mean_absolute_difference_in_changes_between_members_as_percent_of_their_mean_size": 6.6}, "PBEsol against r²SCAN+rVV10": {"on_each_member's_sign": {"agree": 7, "disagree": 0}, "on_each_pair's_order": {"agree": 19, "disagree": 0, "too_close_to_tell": 2}, "mean_difference": -0.416, "mean_absolute_difference_as_percent_of_the_mean_size": 16.2, "mean_absolute_difference_in_changes_between_members_as_percent_of_their_mean_size": 12.5}, "LDA against r²SCAN+rVV10": {"on_each_member's_sign": {"agree": 7, "disagree": 0}, "on_each_pair's_order": {"agree": 18, "disagree": 0, "too_close_to_tell": 3}, "mean_difference": -0.457, "mean_absolute_difference_as_percent_of_the_mean_size": 17.8, "mean_absolute_difference_in_changes_between_members_as_percent_of_their_mean_size": 35.3}, "HSE06 against r²SCAN+rVV10": {"on_each_member's_sign": {"agree": 7, "disagree": 0}, "on_each_pair's_order": {"agree": 18, "disagree": 0, "too_close_to_tell": 3}, "mean_difference": 0.786, "mean_absolute_difference_as_percent_of_the_mean_size": 30.6, "mean_absolute_difference_in_changes_between_members_as_percent_of_their_mean_size": 24.3}}}, {"quantity": "the barrier to uniform reversal by the layered hexagonal structure, in meV per formula unit", "methods_and_checks": ["DFT, from structures that the learned potential PET-MAD proposed. Each semilocal functional has its own relaxations, and any other method is a single point on those of r²SCAN+rVV10. A film is a bulk cell, strained from its own composition's stress-free wurtzite phase. A barrier is its top over the starting state, so it leaves out the larger climb from any lower structure on the way. Barriers have no measured values. The nearest checks against measurements follow, for r²SCAN+rVV10. The steepest slope of a uniform reversal's energy against its polarisation, in stress-free cells, against alloy films' coercive fields: 4.0 times as large on 9 values (mark 50%). This missed our marks. In clamped AlScN it's 6 times. Films switch by nuclei and moving walls. That slope's relative changes, against those of coercive fields: the changes are 39% off; 12 of 14 go the right way. This met our marks."], "members": [{"member": "-3%", "r²SCAN+rVV10": 484.6, "r²SCAN": 488.0, "PBEsol": 447.2, "LDA": 454.1, "HSE06": 482.6}, {"member": "-2%", "r²SCAN+rVV10": 401.1, "r²SCAN": 406.9, "PBEsol": 366.1, "LDA": 370.3, "HSE06": 401.1}, {"member": "-1%", "r²SCAN+rVV10": 324.4, "r²SCAN": 331.8, "PBEsol": 290.7, "LDA": 291.7, "HSE06": 325.9}, {"member": "0%", "r²SCAN+rVV10": 254.7, "r²SCAN": 263.4, "PBEsol": 222.7, "LDA": 221.1, "HSE06": 257.6}, {"member": "1%", "r²SCAN+rVV10": 191.8, "r²SCAN": 201.2, "PBEsol": 161.9, "LDA": 158.1, "HSE06": 195.8}, {"member": "2%", "r²SCAN+rVV10": 135.0, "r²SCAN": 144.9, "PBEsol": 107.7, "LDA": 102.4, "HSE06": 139.9}, {"member": "3%", "r²SCAN+rVV10": 84.2, "r²SCAN": 94.0, "PBEsol": 60.1, "LDA": 53.9, "HSE06": 89.7}], "agreement": {"margin": 2.0, "all methods": {"on_each_member's_sign": {"agree": 7, "disagree": 0}, "on_each_pair's_order": {"agree": 21, "disagree": 0}}, "r²SCAN against r²SCAN+rVV10": {"on_each_member's_sign": {"agree": 7, "disagree": 0}, "on_each_pair's_order": {"agree": 21, "disagree": 0}, "mean_difference": 7.77, "mean_absolute_difference_as_percent_of_the_mean_size": 2.9, "mean_absolute_difference_in_changes_between_members_as_percent_of_their_mean_size": 1.6}, "PBEsol against r²SCAN+rVV10": {"on_each_member's_sign": {"agree": 7, "disagree": 0}, "on_each_pair's_order": {"agree": 21, "disagree": 0}, "mean_difference": -31.3, "mean_absolute_difference_as_percent_of_the_mean_size": 11.7, "mean_absolute_difference_in_changes_between_members_as_percent_of_their_mean_size": 3.2}, "LDA against r²SCAN+rVV10": {"on_each_member's_sign": {"agree": 7, "disagree": 0}, "on_each_pair's_order": {"agree": 21, "disagree": 0}, "mean_difference": -32.0, "mean_absolute_difference_as_percent_of_the_mean_size": 12.0, "mean_absolute_difference_in_changes_between_members_as_percent_of_their_mean_size": 1.0}, "HSE06 against r²SCAN+rVV10": {"on_each_member's_sign": {"agree": 7, "disagree": 0}, "on_each_pair's_order": {"agree": 21, "disagree": 0}, "mean_difference": 2.4, "mean_absolute_difference_as_percent_of_the_mean_size": 1.1, "mean_absolute_difference_in_changes_between_members_as_percent_of_their_mean_size": 1.9}}}, {"quantity": "the barrier on the lowest free path found, in meV per formula unit", "methods_and_checks": ["DFT, from structures that the learned potential PET-MAD proposed. Each semilocal functional has its own relaxations, and any other method is a single point on those of r²SCAN+rVV10. A film is a bulk cell, strained from its own composition's stress-free wurtzite phase. A barrier is its top over the starting state, so it leaves out the larger climb from any lower structure on the way. On a free path the rows of atoms needn't reverse in step, so its barrier depends on the cell's size. The main method is r²SCAN+rVV10. The other methods have only the saddle that is highest in the main one. Barriers have no measured values. The nearest checks against measurements follow, for r²SCAN+rVV10. The steepest slope of a uniform reversal's energy against its polarisation, in stress-free cells, against alloy films' coercive fields: 4.0 times as large on 9 values (mark 50%). This missed our marks. In clamped AlScN it's 6 times. Films switch by nuclei and moving walls. That slope's relative changes, against those of coercive fields: the changes are 39% off; 12 of 14 go the right way. This met our marks."], "members": [{"member": "-3%", "r²SCAN+rVV10": 68.3, "r²SCAN": 66.3, "PBEsol": 66.1, "LDA": 67.6, "HSE06": 66.2}, {"member": "-2%", "r²SCAN+rVV10": 69.3, "r²SCAN": 65.1, "PBEsol": 67.0, "LDA": 70.8, "HSE06": 64.5}, {"member": "-1%", "r²SCAN+rVV10": 71.1, "r²SCAN": 66.8, "PBEsol": 68.5, "LDA": 72.3, "HSE06": 66.5}, {"member": "0%", "r²SCAN+rVV10": 64.4, "r²SCAN": 62.0, "PBEsol": 63.0, "LDA": 64.8, "HSE06": 61.0}, {"member": "1%", "r²SCAN+rVV10": 58.7, "r²SCAN": 57.0, "PBEsol": 56.8, "LDA": 58.0, "HSE06": 56.0}, {"member": "2%", "r²SCAN+rVV10": 53.3, "r²SCAN": 52.4, "PBEsol": 50.4, "LDA": 50.8, "HSE06": 51.8}, {"member": "3%", "r²SCAN+rVV10": 46.6, "r²SCAN": 46.6, "PBEsol": 42.4, "LDA": 41.7, "HSE06": 46.0}], "agreement": {"margin": 2.0, "all methods": {"on_each_member's_sign": {"agree": 7, "disagree": 0}, "on_each_pair's_order": {"agree": 18, "disagree": 0, "too_close_to_tell": 3}}, "r²SCAN against r²SCAN+rVV10": {"on_each_member's_sign": {"agree": 7, "disagree": 0}, "on_each_pair's_order": {"agree": 18, "disagree": 0, "too_close_to_tell": 3}, "mean_difference": -2.21, "mean_absolute_difference_as_percent_of_the_mean_size": 3.6, "mean_absolute_difference_in_changes_between_members_as_percent_of_their_mean_size": 17.5}, "PBEsol against r²SCAN+rVV10": {"on_each_member's_sign": {"agree": 7, "disagree": 0}, "on_each_pair's_order": {"agree": 19, "disagree": 0, "too_close_to_tell": 2}, "mean_difference": -2.5, "mean_absolute_difference_as_percent_of_the_mean_size": 4.1, "mean_absolute_difference_in_changes_between_members_as_percent_of_their_mean_size": 9.4}, "LDA against r²SCAN+rVV10": {"on_each_member's_sign": {"agree": 7, "disagree": 0}, "on_each_pair's_order": {"agree": 19, "disagree": 0, "too_close_to_tell": 2}, "mean_difference": -0.814, "mean_absolute_difference_as_percent_of_the_mean_size": 2.8, "mean_absolute_difference_in_changes_between_members_as_percent_of_their_mean_size": 24.1}, "HSE06 against r²SCAN+rVV10": {"on_each_member's_sign": {"agree": 7, "disagree": 0}, "on_each_pair's_order": {"agree": 18, "disagree": 0, "too_close_to_tell": 3}, "mean_difference": -2.81, "mean_absolute_difference_as_percent_of_the_mean_size": 4.6, "mean_absolute_difference_in_changes_between_members_as_percent_of_their_mean_size": 17.5}}}, {"quantity": "the polarisation that reverses by the layered hexagonal structure, in μC/cm²", "methods_and_checks": ["DFT, from structures that the learned potential PET-MAD proposed. Each semilocal functional has its own relaxations, and any other method is a single point on those of r²SCAN+rVV10. A film is a bulk cell, strained from its own composition's stress-free wurtzite phase. The nearest checks against measurements follow, for r²SCAN+rVV10. The polarisation, against the remanent one of AlScN, AlBN, AlYN, AlGdN, GaScN and ZnMgO films: 7% off on 15 values (mark 10%); the changes are 37% off; 6 of 6 go the right way. This met our marks."], "members": [{"member": "-3%", "r²SCAN+rVV10": 134.1, "r²SCAN": 133.8, "PBEsol": 133.4, "LDA": 135.4}, {"member": "-2%", "r²SCAN+rVV10": 128.4, "r²SCAN": 128.3, "PBEsol": 127.6, "LDA": 129.3}, {"member": "-1%", "r²SCAN+rVV10": 122.5, "r²SCAN": 122.6, "PBEsol": 121.6, "LDA": 123.1}, {"member": "0%", "r²SCAN+rVV10": 116.4, "r²SCAN": 116.7, "PBEsol": 115.2, "LDA": 116.4}, {"member": "1%", "r²SCAN+rVV10": 109.9, "r²SCAN": 110.5, "PBEsol": 108.4, "LDA": 109.2}, {"member": "2%", "r²SCAN+rVV10": 102.9, "r²SCAN": 103.8, "PBEsol": 100.8, "LDA": 101.1}, {"member": "3%", "r²SCAN+rVV10": 95.0, "r²SCAN": 96.4, "PBEsol": 91.7, "LDA": 91.4}], "agreement": {"margin": 0.3, "all methods": {"on_each_member's_sign": {"agree": 7, "disagree": 0}, "on_each_pair's_order": {"agree": 21, "disagree": 0}}, "r²SCAN against r²SCAN+rVV10": {"on_each_member's_sign": {"agree": 7, "disagree": 0}, "on_each_pair's_order": {"agree": 21, "disagree": 0}, "mean_difference": 0.414, "mean_absolute_difference_as_percent_of_the_mean_size": 0.5, "mean_absolute_difference_in_changes_between_members_as_percent_of_their_mean_size": 4.2}, "PBEsol against r²SCAN+rVV10": {"on_each_member's_sign": {"agree": 7, "disagree": 0}, "on_each_pair's_order": {"agree": 21, "disagree": 0}, "mean_difference": -1.5, "mean_absolute_difference_as_percent_of_the_mean_size": 1.3, "mean_absolute_difference_in_changes_between_members_as_percent_of_their_mean_size": 6.1}, "LDA against r²SCAN+rVV10": {"on_each_member's_sign": {"agree": 7, "disagree": 0}, "on_each_pair's_order": {"agree": 21, "disagree": 0}, "mean_difference": -0.471, "mean_absolute_difference_as_percent_of_the_mean_size": 1.1, "mean_absolute_difference_in_changes_between_members_as_percent_of_their_mean_size": 11.8}}}]}